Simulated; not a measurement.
{"what": "Modifying a surface, as before an etch: added HBr, on bare MgO(100)", "coverage": "4 HBr molecules in the cell, which is 2.8 per nm², or 1/4 for each (1×1) cell of the unreconstructed face", "series": "The coverage changes, through 1, 4, 8, 12 and 16 in the cell.", "method": "Plane-wave PAW DFT in our DFT code, with a smooth cutoff centred on 570 eV, a Γ-centred 2×2 mesh, a dipole correction, and Gaussian smearing of 0.02 eV, extrapolated to zero. Slabs and gases were relaxed in r²SCAN+rVV10. RPBE, rev-vdW-DF2 and HSE06 are single points on the r²SCAN+rVV10 structures and lattice, and of those only rev-vdW-DF2 has dispersion. The cell keeps the untreated lattice, so a modified layer can be strained. Energies have no zero-point, thermal or spin–orbit terms, and none is a barrier. Each slab's energy had a search for lower electronic states, spin-polarised ones included (a lighter one in HSE06). Each gas is the lowest of a few shapes, in each functional's own lowest spin, which needn't be the measured ground state.", "starting_surface": "Mg₄₈O₄₈, over 140.8 Å². The slab was cut from the bulk crystal, with 3 planes, of which the lowest is held. Its back is bare and relaxed.", "search": "Basin hopping with short anneals, on the learned potentials PET-MAD-XS and PET-MAD-S (1.6), which have no spin, tried 13,228 structures, with the added atoms on the surface, in its bonds and beneath it. From the lowest, 200 more were tried on another learned potential. The lowest structures with other added elements were also tried here, first on a learned potential. The structure shown was missed by this coverage's own search, and made from the lowest with another element in the added one's place. The surface's own atoms could move, but none was added or lost. A structure didn't count if a molecule had come off (but for a hydride that hydrogen bonds hold), if two like added atoms had bonded, if one lay among the held atoms, or if it stood over 6 Å above the starting top. DFT calculated 19 of them and relaxed 14, with PET-MAD-S choosing the optimiser's steps. The lowest in this cell needn't be the real surface's form, nor one that it can reach.", "known_errors": "This surface's values haven't been checked against measurements. On elemental metals, r²SCAN+rVV10 overbound 14 measured adatoms by a mean 12% of their bonds (0.41 eV), and RPBE erred by 5%. Against nine measured enthalpies of reactions among main-group gases, the bare electronic energies were off by a mean 2% (0.16 eV) in r²SCAN+rVV10, 8% in RPBE, 5% in rev-vdW-DF2 and 2% in HSE06. Against four of tungsten's fluorides, which also lack spin–orbit coupling, r²SCAN+rVV10 overbound by a mean 7% (0.9 eV). Removal energies haven't been checked against measurements, and aren't etch rates. They can jump by several eV between coverages, with how well the hole heals. Of about 1,600 whose remaining atoms another calculation also reached, a fifth were over 10% lower with the rest in its lowest known form. RPBE's removal energies can be far below the others'. In one test each on Si, TiN and HfO₂, relaxing the slabs in RPBE at its own volume raised them by 1, 5 and 19% (up to 0.65 eV), which closed under a fifth of that difference. A second search, twice as hard and from another seed, ended over 0.05 eV a cell above or below the first in 3 of 78 plain overlayers, and in 33 of 76 rebuilt layers. Those 33 differed by a median 3% of the mean reaction energy (0.04 eV), and four by over 10%. On the same structures and one k-point, VASP differed from our DFT code by a mean 0.7% in both 173 reaction energies (0.01 eV) and 100 removal energies (0.03 eV). Lower structures can still have been missed. A rebuilt layer's shift of levels depends on the structure that its search ended in, which all the methods share. In 76 such layers a second search moved it by a mean 22% (0.24 eV) in r²SCAN+rVV10, and by up to 2 eV, with a change of sign. It moved 78 plain overlayers' shifts by a mean 4%, and seven of those by 0.05 to 0.5 eV.", "lowest_structure_in_r²SCAN+rVV10": "Back bonds broken in the cell: 5. Added atoms that lie beneath a neighbour, other than H on N, O or a halogen: 0. Atoms other than H, N, O, S and halogens that lie over 1.2 Å from the starting places that they best match: 1 Mg (up to 5.1 Å; 1 lifted by over 1.5 Å, and at most 2.4). Still whole: 0 of the 4 HBr. New bonds among the surface's own atoms: 1 Mg–O.", "reaction_energies_eV (negative is downhill)": [{"reaction": "HBr(g) → HBr(surface, split or whole)", "mean_from_the_starting_surface": {"r²SCAN+rVV10": -1.49, "RPBE": -0.89, "rev-vdW-DF2": -1.26, "HSE06": -1.29}, "methods_on_its_sign": "they agree", "mean_from_1_to_4_in_the_cell": {"r²SCAN+rVV10": -1.48, "RPBE": -0.88, "rev-vdW-DF2": -1.25, "HSE06": -1.28}}], "taking_off_an_atom": {"about": "The energy to take one atom of the surface into the gas, alone or with ligands from within 5 Å. PET-MAD-S ranked up to 12 unlike atoms that have enough within that reach, mostly with only their own and the nearest others, and DFT relaxed what the easiest of those left behind. That had no further search, so each value is an upper bound on its reaction's energy in this cell. A lone atom was taken from a modified site. Bonds and moves are net changes, since a like atom can drop into the hole. Only these products were tried.", "from_this_surface": [{"leaves_as": "MgBr₂(g)", "its_unpaired_electrons_in_r²SCAN+rVV10": 0, "energy_eV": {"r²SCAN+rVV10": 2.57, "RPBE": 1.28, "rev-vdW-DF2": 2.21, "HSE06": 1.89}, "methods_on_the_sign": "they agree", "bonds_cut": {"Mg–O": 1, "Mg–Br": 3}, "its_ligands": "It had 2 of its 2 ligands already.", "atoms_tried": 9, "largest_move_of_the_rest_Å": 0.42}, {"leaves_as": "H₂O(g)", "its_unpaired_electrons_in_r²SCAN+rVV10": 0, "energy_eV": {"r²SCAN+rVV10": 1.95, "RPBE": 1.25, "rev-vdW-DF2": 1.76, "HSE06": 1.66}, "methods_on_the_sign": "they agree", "bonds_cut": {"Mg–O": 4, "O–H": 1}, "net_bonds_gained_by_the_rest": {"Mg–Br": 2}, "its_ligands": "It had 1 of its 2 ligands, and took 1 from other atoms.", "atoms_tried": 12, "largest_move_of_the_rest_Å": 1.86}]}, "the_modified_layer": {"about": "All in r²SCAN+rVV10, as means over each group. For the surface's own atoms, two numbers are the values before and after the modification. Bonds are judged by distance. A back bond joins two of the starting surface's atoms, other than H and terminal groups, and counts as broken once it's 25% longer or another atom has gone into it. ICOHP (more negative for a stronger covalent bond, and not a bond energy) and the bond order ICOBI come from our DFT code's own, still provisional projection, and compare only between bonds of the same elements. Bader's charges are left out where their basins are in doubt. Löwdin's depend on the projection, and show only trends. An H on an anion can lie near enough to Mg to count as bonded to it, here and in the removals, which is only a contact.", "added_atoms": [{"atoms": "3 Br, bonded to 2 Mg", "height_over_those_Å": 1.58, "Bader_charge_e": -0.84, "Löwdin_charge_e": -0.65, "Br–Mg": {"length_Å": 2.612, "range_Å": [2.42, 2.78], "ICOHP_eV": -1.32, "ICOBI": 0.2}}, {"atoms": "1 Br, bonded to 1 Mg", "height_over_those_Å": 2.42, "Bader_charge_e": -0.76, "Löwdin_charge_e": -0.58, "Br–Mg": {"length_Å": 2.715, "ICOHP_eV": -0.98, "ICOBI": 0.16}}, {"atoms": "4 H, bonded to 1 O", "height_over_those_Å": 0.82, "Bader_charge_e": 0.58, "Löwdin_charge_e": 0.34, "H–O": {"length_Å": 0.978, "ICOHP_eV": -9.27, "ICOBI": 0.74}}], "lowest_and_highest_added_atom_over_the_starting_top_Å": [0.79, 2.86], "mean_distance_to_the_nearest_like_added_atom_Å": {"H": 2.38, "Br": 3.83}, "the_surface's_atoms": [{"atoms": "4 Mg, bonded to 1 Br of the added atoms", "rise_Å": 0.12, "Bader_charge_e": [1.74, 1.74], "change_of_Löwdin_charge_e": -0.02, "back_bonds_an_atom": {"before": 5.0, "kept": 5.0}, "kept_back_bonds": {"to": "O", "length_Å": [2.095, 2.14], "ICOHP_eV": [-1.37, -1.25], "ICOBI": [0.161, 0.138]}}, {"atoms": "1 lifted Mg, bonded to 3 Br of the added atoms", "rise_Å": 2.37, "Bader_charge_e": [1.74, 1.69], "change_of_Löwdin_charge_e": -0.09, "back_bonds_an_atom": {"before": 5.0, "kept": 0.0, "broken": 5.0, "new": {"O": 1.0}}}, {"atoms": "4 O, bonded to 1 H of the added atoms", "rise_Å": 0.02, "Bader_charge_e": [-1.74, -1.52], "change_of_Löwdin_charge_e": 0.31, "back_bonds_an_atom": {"before": 5.0, "kept": 4.0, "broken": 1.0}, "kept_back_bonds": {"to": "Mg", "length_Å": [2.104, 2.148], "ICOHP_eV": [-1.45, -1.14], "ICOBI": [0.171, 0.119]}}], "broken_back_bonds_in_the_cell": 5}, "levels_eV": {"about": "The edges are the highest filled and lowest empty levels on the mesh, from the vacuum over the top face. The whole slab's are often states of its untreated back, so the upper half's take only levels with a third or more of their weight above about the starting slab's middle, and can jump by 1 eV or more as a level crosses that share. They are a thin slab's, which may be surface states, and aren't the bulk's ionisation energy or electron affinity.", "edges": {"r²SCAN+rVV10": {"before": {"whole_slab": [-5.46, -1.36], "upper_half": [-5.46, -1.36]}, "after": {"whole_slab": [-6.89, -3.05], "upper_half": [-6.89, -2.37]}}, "HSE06": {"before": {"whole_slab": [-6.11, -1.23], "upper_half": [-6.11, -1.23]}, "after": {"whole_slab": [-7.37, -3.0], "upper_half": [-7.37, -2.24]}}}, "rise_of_the_vacuum_level_over_the_held_atoms'_potential": {"r²SCAN+rVV10": 1.82, "RPBE": 1.8, "rev-vdW-DF2": 1.72, "HSE06": 1.9}}, "other_structures": {"others_that_r²SCAN+rVV10_relaxed_to_within_0.01_to_0.2_eV_a_cell": 3, "some_with_other_sites_or_bonds (which needn't be the next lowest)": [{"r²SCAN+rVV10_energy_above_this_one_eV_a_cell": 0.07, "added_atoms": "4 H bonded to 1 O; 3 Br bonded to 2 Mg; 1 Br bonded to 1 Mg. Broken bonds of the surface's own: 4."}, {"r²SCAN+rVV10_energy_above_this_one_eV_a_cell": 0.26, "added_atoms": "4 H bonded to 1 O; 2 Br bonded to 1 Mg; 2 Br bonded to 2 Mg. Broken bonds of the surface's own: 4."}, {"r²SCAN+rVV10_energy_above_this_one_eV_a_cell": 0.82, "added_atoms": "4 Br bonded to 1 Mg; 4 H bonded to 1 O. Broken bonds of the surface's own: 0."}]}, "structure": {"about": "Relaxed in r²SCAN+rVV10, in Cartesian Å, and without its 32 deepest atoms.", "cell": [[11.866, 0.0, 0.0], [0.0, 11.866, 0.0], [0.0, 0.0, 24.0]], "added": ["Br 6.23 0.11 9.10", "Br 3.29 3.57 9.07", "Br 2.28 11.67 8.89", "Br 9.97 11.84 8.76", "H 1.23 1.19 7.13", "H 10.54 1.18 7.08", "H 10.54 10.66 7.07", "H 1.18 10.68 7.04"], "others": ["Mg 4.23 1.37 8.57", "O 4.41 1.48 6.51", "Mg 5.96 11.81 6.37", "Mg 2.98 3.12 6.35", "Mg 8.74 0.00 6.34", "O 1.51 1.63 6.31", "O 10.33 1.67 6.25", "O 1.50 10.22 6.25", "O 10.34 10.17 6.24", "Mg 3.04 11.79 6.24", "O 4.45 7.39 6.23", "O 7.39 7.39 6.22", "O 1.48 7.39 6.22", "O 7.39 4.47 6.22", "O 10.35 4.48 6.22", "Mg 3.02 8.81 6.22", "O 10.36 7.37 6.22", "Mg 5.92 8.88 6.21", "Mg 2.96 5.93 6.21", "O 4.44 10.34 6.21", "Mg 5.94 3.00 6.21", "O 7.40 10.34 6.21", "Mg 8.82 3.04 6.21", "Mg 8.82 8.81 6.21", "O 7.39 1.52 6.20", "Mg 5.92 5.93 6.20", "Mg 8.88 5.93 6.19", "O 1.45 4.49 6.19", "Mg 11.84 5.93 6.19", "Mg 11.84 3.10 6.17", "O 4.47 4.47 6.16", "Mg 11.84 8.75 6.15", "O 2.94 0.01 4.20", "O 8.90 11.86 4.18", "O 2.94 2.93 4.17", "O 5.89 0.01 4.15", "Mg 1.42 1.44 4.14", "Mg 7.40 1.47 4.14", "Mg 10.40 10.42 4.14", "Mg 10.40 1.43 4.14", "Mg 7.40 10.38 4.14", "O 11.85 2.96 4.14", "O 2.93 8.91 4.13", "Mg 4.45 10.37 4.13", "O 5.90 2.95 4.13", "O 8.89 2.96 4.13", "O 8.89 8.89 4.13", "O 11.85 8.89 4.13", "Mg 4.43 1.48 4.12", "Mg 4.43 4.44 4.11", "Mg 1.42 10.41 4.11", "O 5.92 8.89 4.11", "Mg 1.48 4.45 4.11", "Mg 4.44 7.40 4.11", "Mg 7.39 4.45 4.11", "O 8.87 5.93 4.11", "Mg 7.39 7.41 4.11", "O 2.95 5.93 4.10", "Mg 10.35 4.45 4.10", "O 11.85 5.93 4.10", "Mg 1.48 7.40 4.10", "O 5.92 5.93 4.10", "Mg 10.35 7.40 4.10", "O 11.85 11.86 4.05"]}, "beyond_DFT": {"method": "The RPA is exact exchange and the random-phase approximation's correlation on PBEsol's orbitals, in our DFT code, as single points without spin on the r²SCAN+rVV10 structures, and rSE adds renormalised single excitations. The slabs have one shifted k-point, or 2×2 where that needed a large correction, and 10 Å or more of vacuum, and the response a cutoff of 200 eV, with our DFT code's own corrections for the mesh and that cutoff. A 2×2 mesh moved three such energies by at most 2%, and six with large corrections by 1 to 22% (about 0.02 eV at most). 400 eV moved three on Si(100) by about 1%. These values haven't been checked against measurements.", "k_mesh": "1×1", "reaction": "HBr(g) → HBr(surface, split or whole)", "mean_from_the_starting_surface_eV": {"RPA": -1.29, "RPA+rSE": -1.29}}, "run_times": ["r²SCAN+rVV10 relaxation of the starting surface in our DFT code, with other functionals' single points (96 atoms): 592 s on 16 vCPUs (AMD EPYC).", "r²SCAN+rVV10 relaxations of a gas in our DFT code, with other functionals' single points, 3 runs (2 to 3 atoms): 320 to 800 s each on 8 vCPUs (AMD EPYC).", "relaxations with the treatment undone, on the learned potential PET-MAD-S (1.6): 23 s on 16 vCPUs (Intel Xeon).", "HSE06 single points in our DFT code, from r²SCAN+rVV10's states (96 atoms): 1,001 s on 32 vCPUs (AMD EPYC 9755).", "basin hopping on the learned potentials PET-MAD-XS and PET-MAD-S (1.6), 2 runs (104 atoms): 1,438 to 2,852 s each on 16 vCPUs (AMD EPYC).", "random changes to structures, with no calculation: 8 s on 4 vCPUs (AMD EPYC).", "relaxations with a learned potential, and not DFT, 2 runs (104 atoms): 2 to 34 s each on one shared H100.", "r²SCAN+rVV10 relaxations of a coverage's candidates in our DFT code, with other functionals' single points, 2 runs (104 atoms): 589 to 4,637 s each on 16 vCPUs (Intel Xeon).", "r²SCAN+rVV10 relaxations of the surfaces that products leave behind, in our DFT code, with other functionals' single points (101 atoms): 959 s on 16 vCPUs (AMD EPYC).", "HSE06 single points in our DFT code, from r²SCAN+rVV10's states (104 atoms): 79 s on one H100.", "the RPA on PBEsol's orbitals, in our DFT code, 2 runs (96 to 104 atoms): 44 to 51 s each on one H100.", "the RPA on PBEsol's orbitals, in our DFT code (2 atoms): 13 s on one H200."]}